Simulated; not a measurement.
{"film": "NbSi2", "face": "NbSi₂(10-12)", "precursor": "Nb(CH3)3Cl2", "co_reactants": ["Si2Cl6", "H2"], "about": "A calculated cycle of thermal atomic layer deposition (ALD), in growth on one face of the film itself, so it says nothing of nucleation on another material. Its values are calculated, and use a measurement only where they say so. The precursor and the process may never have been tried, and volatility wasn't calculated. * marks an adsorbed species, (g) a gas and (s) a solid. Formulas show which atoms are joined, and no multiple bonds.", "caveat": "In rev-vdW-DF2's tests of this slab with Cl, CO and an adatom, a finer k-mesh than the energies' moved an energy of adsorption by up to 0.006 eV (0.5%), a wider cell (where the site was the same) by 0.01 eV (1.0%), and more held layers by 0.03 eV (2.5%), where the percentages are of those energies' mean size.", "series": ["Thermal ALD on NbSi₂(10-12) with Si2Cl6 and then H2, in which the metal's precursor changes", "Thermal ALD on NbSi₂(10-12) from Nb(CH3)3Cl2, in which the co-reactant changes", "Thermal ALD from Nb(CH3)3Cl2 and Si2Cl6 and then H2, in which the film or its face changes"], "method": {"slab": "The slab was cut from the crystal at rev-vdW-DF2's lattice (a = 4.810, c = 6.607 Å), and is 7.6 Å thick, with its lowest 52% of atoms held and Si outermost. In rev-vdW-DF2 it had the lowest surface energy, by only 1 to 3%, of 24 endings of 6 low-index faces that aren't polar, each in its smallest cell, at chemical potentials midway between those of the film's equilibria with its two neighbouring solids.", "dft": "Plane-wave PAW DFT in our DFT code. Each adsorbed fragment and each step was calculated alone on a slab about 11 to 14 Å wide. Learned potentials proposed poses and paths, and rev-vdW-DF2 gave the structures and the adsorbates' harmonic vibrations. r²SCAN+rVV10, optB88-vdW and RPBE are single points on those. optB88-vdW is close kin to rev-vdW-DF2, so their agreement shows little. RPBE has no dispersion, and can leave a molecule unbound on those structures, which acts as a false barrier to its landing, so its kinetics means little for bulky precursors.", "network": "The steps were listed by rule: the loss of each ligand, the scissions of small fragments, chosen transfers of H and of ligands, and the ways to volatile products. A step outside that list may be faster. A metal complex or silane that any of our cycles doses is taken only in the pose in which it lands, even where a step makes it on the face. Some have a form that is lower by 0.2 to about 2 eV, so such a step can be far too slow. No step here joins C* to C2*, which can matter. ", "rates": "Harmonic transition-state theory, on the adsorbates' own modes less a saddle's lowest, with those under 50 cm⁻¹ raised to that, and ideal gases with their full entropy. There's no tunnelling, and equivalent paths count once. Diffusion and a molecule's landing in its adsorbed state are assumed to have no barrier. An atom joins or leaves a solid, with no barrier, as a bare adatom. On a flat face a lone one usually lies well above the solid, so the last ligand may leave more easily at a real step or island. A metal atom can also do so with one of the face's O, as at a kink, and in a further run with one halogen. Either can give etching, which may or may not be real. Where DFT's layers of a compound film's own elements, or of Al or Zn, gather into islands, atoms also pass straight between those and the solids, which can speed etching as well as growth, though a step's values are a lone adatom's. Other atoms first have to leave theirs.", "simulation": "Our own mean-field rate equations, with 15 sites a nm² and nothing fitted to measurements, ran from the clean face for up to 100 cycles. Residues can go on building up for thousands, so even a growth that isn't marked as still changing may later fall, or stop. By-products never return, one with a metal, Si or B but no C or H leaves no faster than its vapour pressure in that functional allows (where it isn't also a reactant, and the calculated solids and 100 Pa of O2 can make it up; RPBE's is often many powers of ten above the others', and can give false etching), and the face keeps its structure. In a cycle, residues stay on top and block the face, and a solid that their chemical potentials favour is only noted. The precursor was also run by itself, on the steps that all its cycles on this face share, and once more with its metal's carbides, nitrides, oxides and phosphides free to grow and one atomic layer of the film within reach. Any carbon of its own can also become graphite, with no barrier, in a third such run, and in no other. In those three its own O, and its N except on a nitride, are crowded as its other fragments are. No other solid has a surface of its own, so the model can miss the growth of an oxide that ends a real window. The cycles ended sooner only where they repeated exactly, or were very slow to integrate. Any others are marked as still changing if their deposit varied by over 5% plus 0.005 atoms a nm² in the last 30, unless they swing. A swing's mean can depend on the time steps. The metal and each calculated compound of the film's two elements can grow, with no barrier to nucleation or to mixing, though a bare metal atom reaches a compound only through its pure solid, and one atomic layer of the earlier film can react in each cycle, or in the whole of a reactant's run by itself. Many windows rest on that depth. Si or B that nothing takes up stays adsorbed, so its dose limits itself by assumption. Bare foreign adatoms that are under 1e-20 a site name no solid, unless the face also holds islands of them, or bare carbon chains.", "crowding": "A fragment's binding weakens as in DFT's layers of it, or of one with the same two or more atoms other than H, and steeply beyond the densest, which a small cell can make too sharp for a large ligand. Any other, and NH3, is raised by the layer's spreading pressure times its van der Waals footprint, and if it's volatile by at most its binding. Any attraction in DFT's layers is left out, unless single atoms gather into islands. A gas with a calculated vapour pressure counts as volatile above 1e-4 Pa, a sharp switch that can itself start or stop the growth. Only this cycle's own layers lend their curves, so another cycle on this face may crowd the same fragment differently. A molecule that may lie on top of the layer takes almost no room, so one that evaporates slowly can pile up past a layer. A metal complex's saddle is raised as its reactants are, and any other by the mean of its two sides. There are no hydrogen bonds between unlike species, so NH3 and H2O are hindered too much. In 5678 of our rev-vdW-DF2 calculations of a fragment or a saddle in a layer of another, made after this rule was chosen, the mean rise was 0.52 eV, and 0.80 eV by this rule, whose mean error was 0.50 eV (77% of the rises' mean size). 40% of those layers were of O, CO, Cl or F, and 75% on pure metals. A full layer can jam, since a step's products need their whole size in it, which can give a false lack of growth. Growth can be very sensitive to those sizes: making one residue 7% smaller cut one cycle's a hundredfold, and giving fragments that differ only in H their own sizes, in place of one, moved some onsets by over 200 K, in several functionals alike. The model also assumes that H crowds only H, that bare metal atoms crowd only each other, that a co-reactant's own O, N, halogen, Si, B, Al or Zn species crowd only each other (but for O beside a halide or oxide precursor), and that all the rest crowd each other. In DFT's layers those groups do crowd each other. The assumption stands in for a real layer's defects and for reactions on top of it, so the groups' amounts can add up to more than a real face holds. One further run has a single group."}, "checks_against_measurements": ["This model missed our pass mark against published processes (70% of each outcome right, and temperatures within 50 K, better than guessing their median and 75% in order). So did an earlier version, whose cases guided its changes. It ran at its own doses, on flat faces, and is fitted to no case, but wasn't built blind to any. Growth counted, self-limited or not, at any temperature that the paper tried, unless one foreign solid stayed favoured. The figures are rev-vdW-DF2's. Its new cases are too few for a pass. Of 6 processes that grew the metal, it grew it in 3, but all of those are just old cases with one more dose. In 6 that grew an oxide or a nitride, it grew no metal, but nothing else either. For 7 precursors, its temperatures of decomposition were a mean 219 K from the published ones (42% of the absolute temperature; +162 K with its sign), or 120 K (23%; +40 K) if their carbon can become graphite, against 85 K for guessing their median. Many of the published ones are only upper bounds, and one is disputed. On the old cases, which are no test of the changes, it grew the metal in 19 of the 24 that did (RPBE in 4, and rev-vdW-DF2 in 2 if every adsorbate crowds every other), and wrongly in 3 of the 11 that didn't. It was off by 78 K (16%; +58 K) in 18 lowest reported temperatures of growth, against 47 K for guessing, and by 267 K (50%; +255 K) in 8 of decomposition, or 126 K (24%; +37 K) with graphite, against 86 K. Temperatures outside 50 to 650 °C count as those ends, and without graphite 9 of the 15 precursors didn't decompose below 650 °C. Most of the processes that grew the metal burn the ligands of Ru, Rh or Ir, and none confirms the model's growth from a chloride, or of a silicide or an aluminide.", "Against the tabulated enthalpies of 26 whole reactions of 12 precursors (halides, carbonyls and RuO₄), for each molecule of precursor, the mean absolute error was 1.57 eV (47% of the mean size) in rev-vdW-DF2, 1.59 (47%) in r²SCAN+rVV10, 1.94 (57%) in optB88-vdW and 1.76 (52%) in RPBE. Every one was too far uphill in every method, so the methods' spread doesn't show this error. VASP repeated three of them in all but RPBE, and was a further 0.05 to 0.36 eV uphill (2% to 13% of the error). In rev-vdW-DF2, 93 differences between them of over 0.3 eV (5.1 on average) were 15% off, and 95% had the right sign. So rev-vdW-DF2 missed our pass mark (0.5 eV and 15%). For 3 that burn two precursors' ligands, the mean absolute error was 5.53 eV (8.9% of the mean size) in rev-vdW-DF2, 4.46 (7.1%) in r²SCAN+rVV10, 5.67 (9.1%) in optB88-vdW and 4.88 (7.8%) in RPBE. So rev-vdW-DF2 missed our pass mark (the same).", "Against 15 barriers of small molecules on Ru, Rh, Ir and NiAl, derived from measurements (three are those of functionals that match molecular beams, one of them RPBE), the mean absolute error was 0.41 eV (46% of the mean size) in rev-vdW-DF2, 0.50 (55%) in r²SCAN+rVV10, 0.35 (39%) in optB88-vdW and 0.16 (18%) in RPBE. On average rev-vdW-DF2 put the 7 from the gas 0.56 eV (77%) too low, the 5 splittings on the surface 0.29 eV (31%) too low and the 3 recombinations 0.28 eV (22%) too high. In rev-vdW-DF2, 29 differences between them of over 0.2 eV (0.87 on average) were 58% off, and 86% had the right sign. So rev-vdW-DF2 missed our pass mark (0.2 eV and 25%, with differences under 50% off and 85% right in sign). RPBE met it. Trends between faces are barely tested. No measured case had a halogen, a precursor or a large ligand, or was on Mo or a silicide.", "Against 9 binding energies of H, O and small molecules on Ru, Rh and Ir, derived from measurements, the mean absolute error was 0.33 eV (29% of the mean size) in rev-vdW-DF2, 0.49 (43%) in r²SCAN+rVV10, 0.33 (29%) in optB88-vdW and 0.29 (25%) in RPBE. In rev-vdW-DF2, all of them were too strong. RPBE's error is mostly that of NH₃ and two alkanes, which it binds too weakly or not at all. So rev-vdW-DF2 missed our pass mark (0.2 eV and 25%, with differences under 50% off and 85% right in sign). Trends between faces are barely tested. No measured case had a halogen, a precursor or a large ligand, or was on Mo or a compound."], "this_network": {"fragments": 63, "steps": {"with a saddle": 93, "with an estimated top": 8, "dropped, since a fragment of theirs falls apart by itself": 1}, "layers": 12}, "how_steps_are_given": "All are for the bare face, and count from reactants that lie apart, so crowding changes them. A rate is the constant times each reactant's coverage, and a landing's is for one site at its dose's pressure. The lists of fastest steps rank only scissions, chosen transfers and desorption, and not additions or most other reverse steps, which may be faster.", "cycle": {"simulation": "rev-vdW-DF2's at 350 °C", "outcome": "self-limited growth, off the film's composition, with solid C favoured; the precursor by itself deposits more if its residues can form NbC", "its last cycle's balance for each Nb atom, to two figures, without traces but with side reactions, which an endless supply of gas can make huge": "1.9 Nb(CH3)3Cl2(g) + 0.99 Si2Cl6(g) → 0.021 Nb3Si2(s) + 0.13 Nb5Si3(s) + 0.3 NbSi2(s) + 0.2 NbCl5(g) + 0.68 NbCl4(g) + 0.91 SiCl2(g) + 0.47 C2H4(g) + 2.3 C2H2(g) + 3 H2(g) + 4 HCl(g)", "route": "One closed route along that cycle's net flows, for one unit of Nb5Si3. Others run beside it, so its net reaction needn't be the balance. On balance this route takes up no H2.", "net": {"reaction": "5 Nb(CH3)3Cl2(g) + 3/2 Si2Cl6(g) → Nb5Si3(s) + 15/2 C2H2(g) + 11/2 H2(g) + 19 HCl(g)", "electronic energy, and free energy at 200, 300 and 400 °C with each gas at 1 bar, in eV": {"rev-vdW-DF2": [28.6, 10.58, 7.43, 4.28], "r²SCAN+rVV10": [31.96, 13.93, 10.79, 7.64], "optB88-vdW": [30.25, 12.22, 9.08, 5.92], "RPBE": [27.34, 9.32, 6.17, 3.02]}, "by_other_methods": {"about": "Enthalpy at 298 K, partly from measurement. The gases and the solid's free atoms are in each method, in Gaussians, with rev-vdW-DF2's vibrations. It has no spin–orbit coupling, whose lowering of a heavy atom would put deposition further downhill. No rate or simulation uses it. Against the tabulated enthalpies of 12 reductions of gaseous halides and oxides by H₂, the mean absolute error was 0.46 eV (20% of the mean size) in ωB97M-V, 0.55 (23%) in ωB97M(2) and 0.35 (15%) in CCSD(T). So ωB97M-V missed our pass mark (0.5 eV and 15%). On the 26 reactions by which the slabs' methods were checked, the mean absolute error was 0.72 eV (21% of the mean size) in ωB97M-V, 0.85 (25%) in ωB97M(2) and 0.32 (9.4%) in CCSD(T). On the 3 that burn ligands, the mean absolute error was 1.68 eV (2.7% of the mean size) in ωB97M-V, 1.68 (2.7%) in ωB97M(2) and 0.32 (2.1%) in CCSD(T) (on the 1 that gave a value). No scored case had Rh or Ir.", "enthalpy_at_25_°C_eV": {"CCSD(T)": 21.92, "ωB97M-V": 22.05, "ωB97M(2)": 22.6}}}, "doses": [{"dose": "Nb(CH3)3Cl2", "sum": "15/7 NbSi2(s) + 5 Nb(CH3)3Cl2(g) → 10/7 Nb5Si3(s) + 15/2 C2H2(g) + 15 H2(g) + 10 Cl*", "steps": [{"step": "Nb(CH3)3Cl2(g) → Nb(CH3)3Cl2*", "times": "5", "rev-vdW-DF2": [-1.72, 0.0, 3.7, 3.7, 3.7], "r²SCAN+rVV10": [-1.68, 0.0, 3.7, 3.7, 3.7], "optB88-vdW": [-1.56, 0.0, 3.7, 3.7, 3.7], "RPBE": [0.41, 0.41, -9.9, -9.0, -8.2]}, {"step": "Nb(CH3)3Cl2* → Nb(CH3)2Cl2* + CH3*", "times": "5", "rev-vdW-DF2": [-1.55, 0.16, 11.4, 11.7, 11.9], "r²SCAN+rVV10": [-1.71, 0.17, 11.3, 11.7, 11.9], "optB88-vdW": [-1.53, 0.16, 11.4, 11.7, 11.9], "RPBE": [-1.63, 0.15, 11.6, 11.9, 12.1], "bonds_at_the_saddle": "Nb–C 3.10 Å", "log10_prefactor": 13.2}, {"step": "Nb(CH3)2Cl2* → Nb(CH3)Cl2* + CH3*", "times": "5", "note": "Its top isn't a converged saddle, but is held where a learned potential's was.", "rev-vdW-DF2": [-1.06, 0.02, 12.5, 12.6, 12.6], "r²SCAN+rVV10": [-1.36, 0.02, 12.5, 12.6, 12.6], "optB88-vdW": [-1.02, 0.01, 12.7, 12.7, 12.7], "RPBE": [-1.37, 0.01, 12.7, 12.7, 12.7], "log10_prefactor": 12.8}, {"step": "Nb(CH3)Cl2* → NbCl2* + CH3*", "times": "5", "rev-vdW-DF2": [-0.48, 0.7, 6.0, 7.3, 8.2], "r²SCAN+rVV10": [-0.35, 0.87, 4.2, 5.8, 6.9], "optB88-vdW": [-0.44, 0.72, 5.8, 7.1, 8.0], "RPBE": [-0.1, 0.56, 7.5, 8.5, 9.3], "bonds_at_the_saddle": "Nb–C 3.29 Å", "log10_prefactor": 13.4}, {"step": "NbCl2* → NbCl* + Cl*", "times": "5", "rev-vdW-DF2": [-0.12, 0.34, 9.9, 10.5, 11.0], "r²SCAN+rVV10": [-0.27, 0.25, 10.8, 11.3, 11.6], "optB88-vdW": [-0.09, 0.31, 10.2, 10.7, 11.1], "RPBE": [-0.66, 0.0, 13.0, 13.1, 13.1], "bonds_at_the_saddle": "Nb–Cl 3.38 Å", "log10_prefactor": 13.5}, {"step": "NbCl* → Nb* + Cl*", "times": "5", "rev-vdW-DF2": [0.78, 1.2, -0.6, 1.6, 3.2], "r²SCAN+rVV10": [0.58, 1.29, -1.5, 0.9, 2.6], "optB88-vdW": [0.82, 1.22, -0.8, 1.4, 3.0], "RPBE": [1.02, 1.38, -2.5, 0.1, 1.9], "bonds_at_the_saddle": "Nb–Cl 3.40 Å", "log10_prefactor": 12.2}, {"step": "CH3* → CH2* + H*", "times": "15", "rev-vdW-DF2": [0.09, 0.91, 4.4, 5.9, 6.9], "r²SCAN+rVV10": [0.06, 0.94, 4.1, 5.6, 6.7], "optB88-vdW": [0.11, 0.94, 4.1, 5.6, 6.7], "RPBE": [0.25, 0.93, 4.2, 5.7, 6.7], "bonds_at_the_saddle": "C–H 1.76 Å", "log10_prefactor": 13.9}, {"step": "CH2* → CH* + H*", "times": "15", "rev-vdW-DF2": [-0.16, 0.54, 8.4, 9.2, 9.8], "r²SCAN+rVV10": [-0.18, 0.64, 7.4, 8.4, 9.1], "optB88-vdW": [-0.17, 0.58, 8.0, 8.9, 9.5], "RPBE": [-0.1, 0.6, 7.8, 8.7, 9.4], "bonds_at_the_saddle": "C–H 1.62 Å", "log10_prefactor": 14.0}, {"step": "2 CH* → C2H2*", "times": "15/2", "rev-vdW-DF2": [0.37, 1.13, 1.4, 3.5, 5.0], "r²SCAN+rVV10": [0.37, 1.32, -0.6, 1.9, 3.6], "optB88-vdW": [0.4, 1.22, 0.5, 2.7, 4.3], "RPBE": [0.22, 1.16, 1.1, 3.3, 4.8], "bonds_at_the_saddle": "C–C 1.82 Å", "log10_prefactor": 13.4}, {"step": "C2H2* → C2H2(g)", "times": "15/2", "rev-vdW-DF2": [2.67, 2.67, -10.6, -5.8, -2.4], "r²SCAN+rVV10": [2.96, 2.96, -13.6, -8.3, -4.5], "optB88-vdW": [2.61, 2.61, -9.9, -5.2, -1.9], "RPBE": [2.07, 2.07, -4.2, -0.5, 2.1], "log10_prefactor": 17.8}, {"step": "2 H* → H2*", "times": "15", "note": "Its top is the highest of several saddles.", "rev-vdW-DF2": [0.68, 1.35, -0.7, 1.9, 3.7], "r²SCAN+rVV10": [0.78, 1.51, -2.5, 0.4, 2.5], "optB88-vdW": [0.68, 1.31, -0.3, 2.2, 4.0], "RPBE": [0.61, 1.27, 0.1, 2.6, 4.3], "bonds_at_the_saddle": "H–H 0.77 Å", "log10_prefactor": 13.7}, {"step": "H2* → H2(g)", "times": "15", "rev-vdW-DF2": [0.23, 0.23, 13.0, 13.1, 13.1], "r²SCAN+rVV10": [0.3, 0.3, 12.4, 12.8, 13.1], "optB88-vdW": [0.16, 0.16, 13.0, 13.1, 13.1], "RPBE": [0.02, 0.02, 13.0, 13.1, 13.1], "log10_prefactor": 15.1}, {"step": "Nb* → Nb(s)", "times": "5", "reaction_energy_eV": {"rev-vdW-DF2": -0.3, "r²SCAN+rVV10": 0.05, "optB88-vdW": -0.34, "RPBE": -0.16}}, {"step": "5/7 NbSi2(s) → 1/7 Nb5Si3(s) + Si*", "times": "10", "reaction_energy_eV": {"rev-vdW-DF2": 0.27, "r²SCAN+rVV10": 0.28, "optB88-vdW": 0.15, "RPBE": 0.23}}, {"step": "1/2 Nb(s) + Si* → 1/2 NbSi2(s)", "times": "10", "reaction_energy_eV": {"rev-vdW-DF2": -0.68, "r²SCAN+rVV10": -0.78, "optB88-vdW": -0.56, "RPBE": -0.66}}]}, {"dose": "Si2Cl6", "sum": "3/2 Si2Cl6(g) → 3 SiCl* + 6 Cl*", "steps": [{"step": "Si2Cl6(g) → Si2Cl6*", "times": "3/2", "rev-vdW-DF2": [-0.52, 0.0, 4.7, 4.7, 4.4], "r²SCAN+rVV10": [-0.54, 0.0, 4.7, 4.7, 4.5], "optB88-vdW": [-0.67, 0.0, 4.7, 4.7, 4.6], "RPBE": [0.43, 0.43, -4.6, -3.6, -2.8]}, {"step": "Si2Cl6* → 2 SiCl3*", "times": "3/2", "note": "Its top isn't a converged saddle, but is held where a learned potential's was.", "rev-vdW-DF2": [-1.34, 0.3, 8.9, 9.5, 9.8], "r²SCAN+rVV10": [-1.13, 0.32, 8.7, 9.3, 9.7], "optB88-vdW": [-1.14, 0.35, 8.4, 9.0, 9.5], "RPBE": [-0.58, 0.64, 5.3, 6.5, 7.3], "log10_prefactor": 12.1}, {"step": "SiCl3* → SiCl2* + Cl*", "times": "3", "rev-vdW-DF2": [-0.39, 0.12, 11.2, 11.4, 11.6], "r²SCAN+rVV10": [-0.5, 0.15, 10.9, 11.1, 11.3], "optB88-vdW": [-0.38, 0.15, 10.9, 11.1, 11.3], "RPBE": [-0.44, 0.2, 10.4, 10.8, 11.0], "bonds_at_the_saddle": "Cl–Si 2.42 Å", "log10_prefactor": 12.5}, {"step": "SiCl2* → SiCl* + Cl*", "times": "3", "rev-vdW-DF2": [-0.88, 0.21, 10.2, 10.6, 10.9], "r²SCAN+rVV10": [-0.96, 0.3, 9.2, 9.8, 10.2], "optB88-vdW": [-0.76, 0.31, 9.1, 9.7, 10.1], "RPBE": [-0.69, 0.27, 9.6, 10.1, 10.4], "bonds_at_the_saddle": "Si–Cl 2.34 Å", "log10_prefactor": 12.4}]}, {"dose": "H2", "sum": "3/7 Nb5Si3(s) + 19/2 H2(g) + 3 SiCl* + 16 Cl* → 15/7 NbSi2(s) + 19 HCl(g)", "steps": [{"step": "H2(g) → H2*", "times": "19/2", "rev-vdW-DF2": [-0.23, 0.0, 5.5, 5.3, 5.2], "r²SCAN+rVV10": [-0.3, 0.0, 5.8, 5.7, 5.7], "optB88-vdW": [-0.16, 0.0, 4.9, 4.8, 4.7], "RPBE": [-0.02, 0.0, 3.3, 3.5, 3.6]}, {"step": "SiCl* → Cl* + Si*", "times": "3", "rev-vdW-DF2": [-0.1, 0.69, 5.3, 6.6, 7.5], "r²SCAN+rVV10": [-0.1, 0.89, 3.1, 4.8, 5.9], "optB88-vdW": [-0.16, 0.71, 5.1, 6.4, 7.3], "RPBE": [0.0, 0.83, 3.8, 5.3, 6.4], "bonds_at_the_saddle": "Si–Cl 2.62 Å", "log10_prefactor": 12.6}, {"step": "H2* → 2 H*", "times": "19/2", "note": "Its top is the highest of several saddles.", "rev-vdW-DF2": [-0.68, 0.67, 6.6, 7.8, 8.7], "r²SCAN+rVV10": [-0.78, 0.73, 6.0, 7.3, 8.3], "optB88-vdW": [-0.68, 0.63, 7.0, 8.2, 9.1], "RPBE": [-0.61, 0.65, 6.8, 8.0, 8.9], "bonds_at_the_saddle": "H–H 0.77 Å", "log10_prefactor": 13.7}, {"step": "Cl* + H* → HCl*", "times": "19", "rev-vdW-DF2": [1.67, 1.72, -4.6, -1.4, 0.9], "r²SCAN+rVV10": [1.86, 1.88, -6.3, -2.8, -0.3], "optB88-vdW": [1.62, 1.7, -4.4, -1.2, 1.0], "RPBE": [1.36, 1.48, -2.0, 0.8, 2.7], "bonds_at_the_saddle": "Cl–H 1.36 Å", "log10_prefactor": 13.7}, {"step": "HCl* → HCl(g)", "times": "19", "rev-vdW-DF2": [0.23, 0.23, 11.8, 12.1, 12.3], "r²SCAN+rVV10": [0.23, 0.23, 11.9, 12.1, 12.3], "optB88-vdW": [0.27, 0.27, 11.4, 11.8, 12.0], "RPBE": [-0.02, 0.0, 13.0, 13.1, 13.1], "log10_prefactor": 14.1}, {"step": "1/7 Nb5Si3(s) + Si* → 5/7 NbSi2(s)", "times": "3", "reaction_energy_eV": {"rev-vdW-DF2": -0.27, "r²SCAN+rVV10": -0.28, "optB88-vdW": -0.15, "RPBE": -0.23}}]}]}, "competing_reactions": {"fastest_steps_of_each_reactant_and_ligand": {"Nb(CH3)3Cl2*": [{"step": "Nb(CH3)3Cl2* → Nb(CH3)2Cl2* + CH3*", "values": "as above"}, {"step": "Nb(CH3)3Cl2* → Nb(CH3)3Cl* + Cl*", "rev-vdW-DF2": [-0.61, 0.26, 10.9, 11.4, 11.7], "r²SCAN+rVV10": [-0.8, 0.27, 10.9, 11.3, 11.7], "optB88-vdW": [-0.46, 0.27, 10.9, 11.3, 11.7], "RPBE": [-0.93, 0.19, 11.7, 12.0, 12.3], "bonds_at_the_saddle": "Nb–Cl 3.38 Å", "log10_prefactor": 13.7}, {"step": "Nb(CH3)3Cl2* → Nb(CH2)(CH3)2Cl2* + H*", "rev-vdW-DF2": [-0.79, 0.49, 9.0, 9.7, 10.2], "r²SCAN+rVV10": [-0.95, 0.53, 8.6, 9.3, 9.9], "optB88-vdW": [-0.72, 0.5, 8.9, 9.6, 10.1], "RPBE": [-1.09, 0.51, 8.7, 9.5, 10.0], "bonds_at_the_saddle": "C–H 1.76 Å", "log10_prefactor": 14.0}, {"step": "Nb(CH3)3Cl2* → Nb(CH3)3Cl2(g)", "rev-vdW-DF2": [1.72, 1.72, 4.0, 7.0, 9.1], "r²SCAN+rVV10": [1.68, 1.68, 4.4, 7.4, 9.4], "optB88-vdW": [1.56, 1.56, 5.6, 8.4, 10.2], "RPBE": [-0.41, 0.0, 13.0, 13.1, 13.1], "log10_prefactor": 22.1}], "Si2Cl6*": [{"step": "Si2Cl6* → Si2Cl6(g)", "rev-vdW-DF2": [0.52, 0.52, 12.1, 12.9, 13.1], "r²SCAN+rVV10": [0.54, 0.54, 11.9, 12.7, 13.1], "optB88-vdW": [0.67, 0.67, 10.5, 11.6, 12.3], "RPBE": [-0.43, 0.0, 13.0, 13.1, 13.1], "log10_prefactor": 17.5}, {"step": "Si2Cl6* → SiCl2SiCl3* + Cl*", "rev-vdW-DF2": [-1.35, 0.29, 9.2, 9.7, 10.1], "r²SCAN+rVV10": [-1.31, 0.4, 7.9, 8.7, 9.2], "optB88-vdW": [-1.23, 0.33, 8.7, 9.3, 9.7], "RPBE": [-0.79, 0.71, 4.7, 6.0, 6.9], "bonds_at_the_saddle": "Si–Cl 2.21 Å", "log10_prefactor": 12.2}, {"step": "Si2Cl6* → 2 SiCl3*", "values": "as above"}], "H2*": [{"step": "H2* → H2(g)", "values": "as above"}, {"step": "H2* → 2 H*", "values": "as above"}, {"step": "H2* + Cl* → HCl* + H*", "rev-vdW-DF2": [0.99, 1.32, 0.0, 2.3, 4.0], "r²SCAN+rVV10": [1.07, 1.41, -1.0, 1.5, 3.3], "optB88-vdW": [0.94, 1.3, 0.3, 2.5, 4.1], "RPBE": [0.74, 1.21, 1.2, 3.3, 4.8], "bonds_at_the_saddle": "H–H 1.06 Å, H–Cl 1.52 Å", "log10_prefactor": 13.9}], "CH3*": [{"step": "CH3* → CH2* + H*", "values": "as above"}, {"step": "CH3* → CH3(g)", "rev-vdW-DF2": [2.55, 2.55, -9.3, -4.8, -1.7], "r²SCAN+rVV10": [2.52, 2.52, -8.9, -4.5, -1.4], "optB88-vdW": [2.48, 2.48, -8.6, -4.2, -1.1], "RPBE": [2.03, 2.03, -3.7, -0.2, 2.3], "log10_prefactor": 17.7}]}, "the_precursor_alone": {"gases_given_off_less_taken_up_per_nm2": {"H2(g)": 12, "Nb(CH3)3Cl2(g)": -3.5, "C2H2(g)": 2.4, "HCl(g)": 0.98, "SiCl2(g)": 0.75, "NbCl4(g)": 0.12, "C2H4(g)": 0.086}, "left_on_each_nm2": {"SiCl*": 2.7, "CHC*": 1.9, "Cl*": 1.2, "C2*": 0.81, "Si*": 0.59, "SiCH3*": 0.14}, "one_of_its_routes": "3/7 NbSi2(s) + Nb(CH3)3Cl2(g) → 2/7 Nb5Si3(s) + 3/2 C2H2(g) + 3 H2(g) + 2 Cl*", "steps": [{"step": "Nb(CH3)3Cl2(g) → Nb(CH3)3Cl2*", "values": "as above"}, {"step": "Nb(CH3)3Cl2* → Nb(CH3)2Cl2* + CH3*", "values": "as above"}, {"step": "Nb(CH3)2Cl2* → Nb(CH3)Cl2* + CH3*", "values": "as above"}, {"step": "Nb(CH3)Cl2* → Nb(CH3)Cl* + Cl*", "rev-vdW-DF2": [-0.02, 0.52, 7.6, 8.5, 9.2], "r²SCAN+rVV10": [0.04, 0.71, 5.6, 6.9, 7.8], "optB88-vdW": [0.04, 0.55, 7.3, 8.3, 9.0], "RPBE": [-0.12, 0.46, 8.2, 9.1, 9.7], "bonds_at_the_saddle": "Nb–Cl 3.41 Å", "log10_prefactor": 13.1}, {"step": "Nb(CH3)Cl* → NbCl* + CH3*", "rev-vdW-DF2": [-0.58, 0.57, 7.2, 8.3, 9.0], "r²SCAN+rVV10": [-0.67, 0.68, 6.0, 7.3, 8.2], "optB88-vdW": [-0.57, 0.53, 7.6, 8.6, 9.3], "RPBE": [-0.64, 0.5, 7.9, 8.9, 9.5], "bonds_at_the_saddle": "Nb–C 3.50 Å", "log10_prefactor": 13.3}, {"step": "NbCl* → Nb* + Cl*", "values": "as above"}, {"step": "CH3* → CH2* + H*", "times": "3", "values": "as above"}, {"step": "CH2* → CH* + H*", "times": "3", "values": "as above"}, {"step": "2 CH* → C2H2*", "times": "3/2", "values": "as above"}, {"step": "C2H2* → C2H2(g)", "times": "3/2", "values": "as above"}, {"step": "2 H* → H2*", "times": "3", "values": "as above"}, {"step": "H2* → H2(g)", "times": "3", "values": "as above"}, {"step": "Nb* → Nb(s)", "values": "as above"}, {"step": "5/7 NbSi2(s) → 1/7 Nb5Si3(s) + Si*", "times": "2", "values": "as above"}, {"step": "1/2 Nb(s) + Si* → 1/2 NbSi2(s)", "times": "2", "values": "as above"}]}, "by_thermodynamics": {"Nb(CH3)3Cl2": {"reaction": "5/6 NbSi2(s) + Nb(CH3)3Cl2(g) → 11/6 NbC(s) + 7/6 SiC(s) + 1/2 SiCl4(g) + 9/2 H2(g)", "electronic energy, and free energy at 200, 300 and 400 °C with each gas at 1 bar, in eV": {"rev-vdW-DF2": [-1.34, -3.97, -4.34, -4.73], "r²SCAN+rVV10": [-1.01, -3.64, -4.01, -4.39], "optB88-vdW": [-1.41, -4.04, -4.41, -4.79], "RPBE": [0.0, -2.62, -3.0, -3.38]}}, "Si2Cl6": {"reaction": "Si2Cl6(g) → 1/2 Si(s) + 3/2 SiCl4(g)", "electronic energy, and free energy at 200, 300 and 400 °C with each gas at 1 bar, in eV": {"rev-vdW-DF2": [-0.11, -0.37, -0.41, -0.46], "r²SCAN+rVV10": [-0.16, -0.42, -0.46, -0.51], "optB88-vdW": [-0.07, -0.33, -0.38, -0.42], "RPBE": [-0.11, -0.38, -0.42, -0.47]}}, "H2": "none"}, "decomposition_in_the_gas": {"method": "Single points in Gaussian bases in our DFT code, on PBE0-D3(BJ) structures, for the single steps that a search with the learned potential OrbMol-v2 found likeliest. Saddles have transition-state theory's rates, and bonds that break without one a ceiling, from rejoining at every collision. Surfaces, chains and routes of several steps aren't counted, and can be far faster. Against 5 measured rates of silanes' and aluminium alkyls' eliminations at high pressure, the rates were off by a mean factor of 18.1 in ωB97M-V, 19.8 in PBE0-D3(BJ) and 86.0 in r²SCAN-D4. So ωB97M-V missed our pass mark (tenfold, with differences under 50% off and 85% right in sign). No transition metal's rate was checked, nor the slowing at low pressure. These rates aren't in the simulation.", "Nb(CH3)3Cl2": {"fastest_at_400_°C": "Nb(CH3)3Cl2 → Nb(CH3)2Cl2 + CH3", "doubts": ["The total lacks Nb(CH3)3Cl2 → Nb(CH3)Cl2 + C2H6, which has no rate but may be faster."], "log10 of a ceiling on the calculated channels' forward rate per second at 200, 300 and 400 °C": {"ωB97M-V": [-1.5, 2.0, 4.1], "PBE0-D3(BJ)": [-1.5, 2.0, 4.1], "r²SCAN-D4": [-1.4, 2.1, 4.1], "ωB97M(2)": [-2.2, 1.2, 3.6], "CCSD(T)": [-1.9, 1.4, 3.7]}}, "Si2Cl6": {"fastest_at_400_°C": "Si2Cl6 → SiCl4 + SiCl2", "log10 of the calculated channels' forward rate per second at 200, 300 and 400 °C": {"ωB97M-V": [-7.2, -3.5, -1.0], "PBE0-D3(BJ)": [-7.7, -3.9, -1.3], "r²SCAN-D4": [-7.7, -4.0, -1.3], "ωB97M(2)": [-8.3, -4.4, -1.7], "CCSD(T)": [-8.8, -4.8, -2.1]}}, "H2": {"fastest_at_400_°C": "H2 → 2 H", "log10 of a ceiling on the calculated channels' forward rate per second at 200, 300 and 400 °C": {"ωB97M-V": [-39.8, -31.6, -25.8], "PBE0-D3(BJ)": [-38.0, -30.1, -24.5], "r²SCAN-D4": [-39.4, -31.3, -25.6], "ωB97M(2)": [-39.8, -31.6, -25.8], "CCSD(T)": [-40.2, -31.9, -26.1]}}}}, "simulated_growth": {"about": "Simulated every 25 °C. Growth is the metal's atoms a nm² in the last cycle, and counts from 0.15. That deposit may then still be changing, by tenfold or more. What one reactant deposits otherwise is named at about that share, and etching is a net loss of the metal. Such rates assume an endless supply of gas. Self-limited growth needn't be saturated, since the cycle may clear the residues that stop a reactant by itself. A window is where growth is self-limited, the metal's share of the deposit is within 9 at.% of the film's, the precursor doesn't go on depositing with its residues, and no foreign solid is named. One is named only if it's favoured at the end of every dose (in unlimited growth, of the precursor's), among the elements and the incomplete set of compounds, nearly all binary, that were calculated. The face also has to hold over one atom a nm² of each of its foreign elements, even if only in whole ligands, so a solid may be favoured within a window too. Of several, the one that gains most for each of its atoms is named, though another may be more stable. All four functionals put every checked deposition from a halide, a carbonyl or RuO4 too far uphill, by about half of its enthalpy's mean size, so a lack of growth, or etching, may be false even where they agree.", "doubt": "Any metal from the precursor by itself grows at this compound face's rates, though it would soon cover the face, so such growth may be false. The precursor's carbon has no sink in the model's main runs, so any that stays shuts the face, and limits the growth by assumption. A lack of deposition by the precursor alone, or a window's upper end, is therefore no sign that it's stable. Near or below the simulated amounts of Si*, DFT's layers rebuild the face or react, so their saturation is unsure, and a real face may go on reacting.", "rev-vdW-DF2": {"Nb in a cycle": [0, 0, 0.045, 0.12, 0.33, 0.76, 0.83], "Si in a cycle": [0, 0, 0.027, 0.078, 0.26, 0.77, 0.81], "Nb from the precursor alone, with no sink for its carbon": [0, 0.017, 0.015, 0.03, 0, 0.0051, 0.0069], "the same if its residues can form solids": [0, 0.017, 0.025, 0.038, 0.15, 0.45, 1.3], "Nb from the precursor alone, if its residues can form solids, and its carbon graphite, with no barrier": [0, 0.017, 0, 0.019, 0.2, 1.1, 4.1], "earlier_cycles_that_did_grow_where_the_last_doesn't,_if_ten_or_more": {"250 °C": 11}, "C left in broken ligands by its first dose": [5.2, 6.1, 6.7, 6.9, 6.8, 6.3, 5.5], "at_250_°C_where_the_cycles_give_no_growth": {"left_on_each_nm2": {"SiCH3*": 3.2, "CHC*": 2.2, "SiCl*": 1.9, "Cl*": 1.8}, "most_limiting_step": "Cl* + H* → HCl*, in the dose and purge of H2. Its barrier on the bare face is 1.72 eV. Made ten times faster both ways, it raises the growth a few cycles later from 0.12 to 0.26, the most of 17 tried that pile up no residue."}}, "r²SCAN+rVV10": {"°C": [100, 150, 200, 250, 300, 350, 400], "Nb in a cycle": [0, 0, 0.011, 0.024, 0.14, 0.61, 1.1], "Si in a cycle": [0, -0.005, -0.015, 0.014, 0.085, 0.5, 1.3], "Nb from the precursor alone, with no sink for its carbon": [0, 0.01, 0, 0.013, 0.018, 0, 0], "the same if its residues can form solids": [0, 0.01, 0, 0.026, 0.024, 0.073, 0.26], "Nb from the precursor alone, if its residues can form solids, and its carbon graphite, with no barrier": [0, 0.01, 0, 0.021, 0.0096, 0.13, 0.66], "where_the_film_loses_almost_only_Si,_which_can't_last": "150 °C", "C left in broken ligands by its first dose": [4.7, 5.1, 5.6, 6.7, 6.6, 6.5, 6.2], "at_300_°C_where_the_cycles_give_no_growth": {"left_on_each_nm2": {"Cl*": 3.4, "SiCH3*": 3.2, "SiCl*": 1.6, "NbCl3*": 0.94}, "most_limiting_step": "Cl* + H* → HCl*, in the dose and purge of H2. Its barrier on the bare face is 1.88 eV. Made ten times faster both ways, it raises the growth a few cycles later from 0.14 to 0.55, the most of 23 tried that pile up no residue."}}, "optB88-vdW": {"°C": [100, 150, 200, 250, 300, 350, 400], "Nb in a cycle": [0, 0, 0.014, 0.051, 0.077, -0.11, -1.8], "Si in a cycle": [-0.0086, -0.017, 0.0084, 0.031, 0.054, -0.23, -3.7], "Nb from the precursor alone, with no sink for its carbon": [0, 0.019, 0.009, 0.02, 0, 0, 0], "the same if its residues can form solids": [0, 0.019, 0.023, 0.024, 0.083, 0.23, 0.66], "Nb from the precursor alone, if its residues can form solids, and its carbon graphite, with no barrier": [0, 0.019, 0.015, 0.022, 0.15, 0.73, 2.5], "still_changing_in_the_last_cycle": "150 to 175 °C", "where_the_film_loses_almost_only_Si,_which_can't_last": "100 to 125 °C", "C left in broken ligands by its first dose": [4.6, 5.6, 6.5, 7.0, 6.7, 6.1, 5.5], "at_350_°C_where_the_cycles_give_no_growth": {"left_on_each_nm2": {"CHC*": 2.1, "Si*": 1.7, "Cl*": 1.6, "SiCl*": 0.66}, "most_limiting_step": "C2H2* → C2H2(g), in the dose and purge of Nb(CH3)3Cl2. Its barrier on the bare face is 2.61 eV. Made ten times faster both ways, it raises the growth a few cycles later from -0.11 to 0.37, the most of 36 tried that pile up no residue."}}, "RPBE": {"°C": [100, 150, 200, 250, 300, 350, 400], "Nb in a cycle": [0, 0, 0, 0, 0, 0, 0], "Si in a cycle": [0, 0, 0, 0, 0, 0, 0], "Nb from the precursor alone, with no sink for its carbon": [0, 0, 0, 0, 0, 0, 0], "Nb from the precursor alone, if its residues can form solids, and its carbon graphite, with no barrier": [0, 0, 0, 0, 0, 0, 0], "C left in broken ligands by its first dose": [0, 0, 0, 0, 0, 0, 0], "at_400_°C_where_the_cycles_give_no_growth": {"left_on_each_nm2": {"Si*": 2.0}, "most_limiting_step": "Nb(CH3)3Cl2* → Nb(CH3)3Cl* + Cl*, in the dose and purge of Nb(CH3)3Cl2. Its barrier on the bare face is 0.19 eV. Made ten times faster both ways, it raises the growth a few cycles later from 3.1e-08 to 1e-07, the most of 27 tried that pile up no residue."}}, "rev-vdW-DF2, if every adsorbate crowds every other": {"50 °C": "no growth of NbSi2", "75 to 100 °C": "no growth of NbSi2, with solid NbC favoured", "125 °C": "no growth of NbSi2, with solid C favoured", "150 to 175 °C": "no growth of NbSi2, with solid NbC favoured", "200 to 275 °C": "no growth of NbSi2", "300 to 550 °C": "no growth of NbSi2; the precursor by itself deposits more if its residues can form NbC", "575 °C": "unlimited growth, off the film's composition; the precursor by itself deposits more if its residues can form NbC", "600 to 650 °C": "self-limited growth, off the film's composition; the precursor by itself deposits more if its residues can form NbC"}, "rev-vdW-DF2, if a metal atom can join or leave the film with one halogen, as at a kink": {"50 °C": "no growth of NbSi2, with solid NbC favoured", "75 to 250 °C": "no growth of NbSi2, with solid C favoured", "275 to 300 °C": "self-limited growth, off the film's composition, with solid C favoured", "325 to 375 °C": "self-limited growth, off the film's composition, with solid C favoured; the precursor by itself deposits more if its residues can form NbC", "400 to 425 °C": "self-limited growth, off the film's composition, with solid NbC favoured; the precursor by itself deposits more if its residues can form NbC", "450 °C": "etching, with solid NbC favoured; the precursor by itself deposits more if its residues can form NbC", "475 °C": "etching, with solid NbC favoured; a dose converts or removes nearly all of the main solid within reach, so the amounts may depend on that assumed depth; the precursor by itself deposits more if its residues can form NbC", "500 to 625 °C": "etching, with solid C favoured; a dose converts or removes nearly all of the main solid within reach, so the amounts may depend on that assumed depth; the precursor by itself deposits more if its residues can form NbC", "650 °C": "etching; a dose converts or removes nearly all of the main solid within reach, so the amounts may depend on that assumed depth; the precursor by itself deposits more if its residues can form NbC"}}, "one_simulated_cycle": {"about": "Only the largest amounts are given.", "doses": [{"dose": "Nb(CH3)3Cl2", "gases_given_off_less_taken_up": {"H2(g)": 4.8, "Nb(CH3)3Cl2(g)": -1.4, "C2H2(g)": 1.1, "HCl(g)": 0.17, "SiCl2(g)": 0.063, "NbCl4(g)": 0.033, "C2H4(g)": 0.011}, "left_after_its_purge": {"SiCl*": 3.6, "CHC*": 2.9, "Cl*": 0.83, "C2*": 0.28, "Si*": 0.23}, "change_in_solids": {"NbSi2(s)": -1.9, "Nb5Si3(s)": 0.65}}, {"dose": "Si2Cl6", "gases_given_off_less_taken_up": {"Si2Cl6(g)": -0.75, "SiCl2(g)": 0.62, "NbCl4(g)": 0.48, "C2H2(g)": 0.26, "NbCl5(g)": 0.14, "HCl(g)": 0.076, "H2(g)": 0.038}, "left_after_its_purge": {"SiCl*": 3.7, "CHC*": 2.3, "Cl*": 1.1, "C2*": 0.57, "Si*": 0.18}, "change_in_solids": {"NbSi2(s)": 0.84, "Nb5Si3(s)": -0.3}}, {"dose": "H2", "gases_given_off_less_taken_up": {"HCl(g)": 2.8, "H2(g)": -2.6, "C2H2(g)": 0.41, "C2H4(g)": 0.34, "SiH2Cl2(g)": 0.026, "CH4(g)": 0.026, "SiCl2(g)": 0.007}, "left_after_its_purge": {"CHC*": 1.9, "Cl*": 1.5, "Si*": 1.4, "SiCl*": 0.55, "C2*": 0.15, "SiCH3*": 0.11}, "change_in_solids": {"NbSi2(s)": 1.3, "Nb5Si3(s)": -0.25}}]}, "simulated_window_up_to_400_°C": {"rev-vdW-DF2": "none", "r²SCAN+rVV10": "none", "optB88-vdW": "none", "RPBE": "none", "agreement": "No functional has one.", "rev-vdW-DF2, if every adsorbate crowds every other": "none", "rev-vdW-DF2, if a metal atom can join or leave the film with one halogen, as at a kink": "none", "self-limited growth, without the window's other conditions": {"rev-vdW-DF2": "275 to 400 °C", "r²SCAN+rVV10": "325 to 400 °C", "optB88-vdW": "none", "RPBE": "none"}}}